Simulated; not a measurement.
{"material": "Hf0.5Zr0.5O2 with Si on 6.25% of the cation sites, as a (001) film at -1% biaxial strain", "wanted": "its permittivity, stiffness and piezoelectric constants", "series": ["Hf0.5Zr0.5O2 with 2 Si on cation sites, in a cell of 32 formula units, as a (001) film: the strain changes", "Fluorite oxides with 2 Si on cation sites, in a cell of 32 formula units, as a (001) film at -1% strain: the host changes", "Hf0.5Zr0.5O2 with 2 X on cation sites, in a cell of 32 formula units, as a (001) film at -1% strain: the element X changes"], "method": "Plane-wave PAW DFT in our DFT code, at 0 K, in a neutral periodic cell of 32 formula units, Hf15Zr15Si2O64, with a smooth cutoff centred at 570 eV (510 in HSE06). Structures were searched with the learned potential PET-MAD, and relaxed on the forces of r²SCAN+rVV10. The cations are in one fixed quasi-random arrangement. The search for the tetragonal phase leans against forms in which Hf and Zr lose their eighth bond, so such a form can lie lower. The film is a bulk cell with no surfaces, whose plane is held at this strain from the same composition's stress-free polar phase (positive is tensile). It can stretch and shear out of that plane. The other phases are clamped to that plane, each in the lowest of the orientations that fit it best. One that wasn't found may last in an orientation that fits less well. Values in r²SCAN, PBEsol and LDA are each relaxed again in that functional, on its own lattice. Gaps are between the last filled and the first empty level on four k-points that include Γ, after a search for lower electronic states, and HSE06's are on the r²SCAN+rVV10 structures. Optical permittivities and Born charges are by perturbation theory, on k-points that our DFT code refines. The ions' harmonic response, the stiffness and the Berry phases are by finite differences on the k-point (¼, ¼, ¼).", "definitions": "Permittivities are relative and at fixed strain, stiffnesses are at fixed field, and piezoelectric constants are the proper ones. All are those of one domain, with no part from moving walls, hopping defects or a change of phase. Axes 1, 2 and 3 are x, y and z, which lie along or near each cell's a, b and c. In the polar phase a is the long axis, and c points along the polarisation as counted from the fluorite structure. The tetragonal phase has a cell like the fluorite's, and its fourfold axis is that of its largest shift, which is usually a. d33f is along the normal of the film, with the plane across it clamped. A mean is a third of the trace. Stiffnesses are the slopes of the stress in the strained state, and C13 is that of σ3. The effective polar frequency is that at which one vibration with all the Born charges' strength would give the ions' part of the permittivity. The shifts are means along axis 3, for a field or a strain along it, and linearity is tested only there. Coordinations are Hoppe's effective ones.", "known_errors": ["Mean errors of r²SCAN+rVV10 against measurements at room temperature, with marks that were set beforehand: monoclinic and polar fluorites' static permittivity, 17% on 4 values (mark 25%); bulk yttria-stabilised zirconia's static permittivity, 21% on 4 values (mark 20%) and 44% on 1 change with doping, which misses; doped tetragonal and cubic films' static permittivity, 41% on 6 values (mark 25%), which misses; yttria-stabilised zirconia's optical permittivity, 9% on 1 value (mark 10%).", "For HfO2 and its alloys alone, the sizes were off by these amounts: static permittivity −31 to +145% (8 values).", "For ZrO2 and its alloys alone, the sizes were off by these amounts: static permittivity −11 to +27% (6 values); optical permittivity +9% (1 value).", "Laboratories differ by up to about half on these permittivities. Stiffnesses, piezoelectric constants, strained films and uncompensated vacancies weren't checked against measurements.", "Against denser k-meshes, in one or two doped cells, the semilocal permittivities, stiffnesses and e33 moved by 0.2% at most, and the shears' e by under 2%, but the one k-point splits tetragonal HfO2's two equal principal values by up to 6%.", "In 16 polar cells VASP, along our DFT code's patterns of shifts, differed on average by 2.9% in the ions' part of ε33, 3.7% in e33 and 0.6% in C33.", "In 3 doped hafnias, the standard deviation between two or three quasi-random arrangements was 0 to 2% in the monoclinic phase's mean static permittivity, 1 to 5% in the polar one's, 18 to 39% in the tetragonal one's and 7 to 43% in e33.", "In 5 doped zirconias, the standard deviation between two or three quasi-random arrangements was 0 to 1% in the monoclinic phase's mean static permittivity, 1 to 10% in the polar one's, 2 to 7% in the tetragonal one's and 3 to 32% in e33."], "doubts": ["Some of these results are doubtful; see the notes after them."], "phases": {"polar orthorhombic (Pca2₁)": {"not_found": "It distorted past our own limits for counting it as that phase, or changed its variant. It ended 0.26 Å rms from the pure polar phase, with 3 atoms over 0.7 Å from its sites, and 24% of the way to the Pbcn phase."}, "tetragonal (P4₂/nmc)": {"orientation": "It has its fourfold axis in the film's plane.", "mean_static_permittivity": {"r²SCAN+rVV10": 29.7, "r²SCAN": 30.5, "PBEsol": 31.1, "LDA": 42.2}, "static_permittivity_normal_to_the_film": {"r²SCAN+rVV10": 33.6, "r²SCAN": 34.9, "PBEsol": 35.3, "LDA": 45.4}, "static_permittivity's_principal_values": {"r²SCAN+rVV10": [18.9, 33.2, 36.9], "r²SCAN": [19.2, 33.8, 38.4], "PBEsol": [19.9, 34.5, 38.9], "LDA": [19.0, 33.7, 73.8]}, "mean_optical_permittivity": {"r²SCAN+rVV10": 4.78, "r²SCAN": 4.76, "PBEsol": 5.2, "LDA": 5.21}, "gap_eV": {"r²SCAN+rVV10": 4.72, "r²SCAN": 4.73, "PBEsol": 4.19, "LDA": 4.23, "HSE06": 5.88}, "lattice_constants_A": {"r²SCAN+rVV10": [5.241, 4.973, 5.073], "r²SCAN": [5.267, 4.984, 5.083], "PBEsol": [5.23, 4.968, 5.068], "LDA": [5.174, 4.929, 5.024]}, "share_of_Hf_and_Zr_with_eight_bonds_of_those_that_vacancies_allow": {"r²SCAN+rVV10": 0.47, "r²SCAN": 0.47, "PBEsol": 0.47, "LDA": 0.53}, "what_explains_them_in_r²SCAN+rVV10": {"angles_deg": [89.8, 86.9, 90.0], "volume_per_cation_site_A3": 33.01, "density_g_per_cm3": 8.059, "by_element": {"Si": {"coordination": 4.0, "bond_A": 1.665, "bader_charge_e": 3.31, "mean_born_charge_e": 3.92, "shift_against_O_pm_per_MV_per_cm": 0.76}, "Hf": {"coordination": 6.2, "bond_A": 2.107, "bader_charge_e": 2.73, "mean_born_charge_e": 5.23, "shift_against_O_pm_per_MV_per_cm": 1.16}, "Zr": {"coordination": 6.6, "bond_A": 2.139, "bader_charge_e": 2.7, "mean_born_charge_e": 5.32, "shift_against_O_pm_per_MV_per_cm": 1.17}, "O": {"coordination": 3.0, "bond_A": 2.066, "bader_charge_e": -1.38, "mean_born_charge_e": -2.6}}, "mean_stress_in_the_plane_GPa": -3.4, "anions'_mean_tetragonal_shift_along_a_b_c_A": [0.33, 0.01, 0.05], "effective_polar_frequency_per_cm": 263, "ions'_part_of_the_permittivity_33": {"linear": 28.7, "between fields of ±1 MV/cm": 28.8}}}, "monoclinic (P2₁/c)": {"orientation": "It has its long axis (when stress-free) along the film's normal and its twofold axis in the film's plane.", "mean_static_permittivity": {"r²SCAN+rVV10": 18.6, "r²SCAN": 19.0, "PBEsol": 19.6, "LDA": 18.4}, "static_permittivity_normal_to_the_film": {"r²SCAN+rVV10": 16.7, "r²SCAN": 17.0, "PBEsol": 17.7, "LDA": 16.6}, "static_permittivity's_principal_values": {"r²SCAN+rVV10": [16.1, 17.7, 22.1], "r²SCAN": [16.3, 18.0, 22.8], "PBEsol": [17.2, 18.5, 23.1], "LDA": [16.2, 17.5, 21.5]}, "mean_optical_permittivity": {"r²SCAN+rVV10": 4.63, "r²SCAN": 4.6, "PBEsol": 5.03, "LDA": 5.04}, "gap_eV": {"r²SCAN+rVV10": 4.53, "r²SCAN": 4.52, "PBEsol": 3.9, "LDA": 3.89, "HSE06": 5.67}, "lattice_constants_A": {"r²SCAN+rVV10": [5.241, 4.973, 5.377], "r²SCAN": [5.267, 4.984, 5.393], "PBEsol": [5.23, 4.968, 5.363], "LDA": [5.174, 4.929, 5.319]}, "what_explains_them_in_r²SCAN+rVV10": {"angles_deg": [90.2, 100.2, 90.0], "volume_per_cation_site_A3": 34.48, "density_g_per_cm3": 7.715, "by_element": {"Si": {"coordination": 4.4, "bond_A": 1.717, "bader_charge_e": 3.29, "mean_born_charge_e": 4.06, "shift_against_O_pm_per_MV_per_cm": 0.33}, "Hf": {"coordination": 6.5, "bond_A": 2.115, "bader_charge_e": 2.72, "mean_born_charge_e": 5.16, "shift_against_O_pm_per_MV_per_cm": 0.44}, "Zr": {"coordination": 6.4, "bond_A": 2.128, "bader_charge_e": 2.69, "mean_born_charge_e": 5.24, "shift_against_O_pm_per_MV_per_cm": 0.5}, "O": {"coordination": 3.1, "bond_A": 2.075, "bader_charge_e": -1.37, "mean_born_charge_e": -2.57}}, "mean_stress_in_the_plane_GPa": -0.5, "effective_polar_frequency_per_cm": 345, "ions'_part_of_the_permittivity_33": {"linear": 12.2, "between fields of ±1 MV/cm": 12.2}}}}, "changes": {"from": "Hf0.5Zr0.5O2 with Si on 6.25% of the cation sites, as a (001) film at 0% biaxial strain", "the tetragonal phase's static permittivity normal to the film, with its fourfold axis in the film's plane": {"r²SCAN+rVV10": -1.2, "r²SCAN": -0.8, "PBEsol": -1.4, "LDA": 9.4, "methods_agree_on_the_sign": "no", "note": "In at least one method the other case's tetragonal cell is far from its pure phase."}}, "r²SCAN+rVV10_structure_of_the_tetragonal_phase": {"cell_A": [[10.482, 0.0, 0.0], [0.0, 9.945, 0.0], [0.556, 0.04, 10.132]], "fractional_positions": {"Si": "0.0023 0.9788 0.9948; 0.2457 0.5201 0.2478", "Hf": "0.0093 0.9986 0.4919; 0.0122 0.2273 0.7543; 0.9879 0.4982 0.4911; 0.9936 0.7438 0.2444; 0.2391 0.2712 0.4870; 0.2372 0.7478 0.4879; 0.5153 0.2424 0.2677; 0.4858 0.2450 0.7507; 0.5086 0.5084 0.0028; 0.5083 0.4836 0.5051; 0.5022 0.7363 0.2510; 0.7418 0.0169 0.7429; 0.7392 0.2477 0.9872; 0.7694 0.2418 0.4882; 0.7459 0.7597 0.9913", "Zr": "0.9950 0.2300 0.2230; 0.9872 0.4813 0.9871; 0.0095 0.7470 0.7563; 0.2601 0.0184 0.2551; 0.2580 0.9986 0.7523; 0.2601 0.2713 0.0177; 0.2442 0.4982 0.7486; 0.2555 0.7513 0.9983; 0.4953 0.0012 0.0007; 0.4947 0.9826 0.4978; 0.4869 0.7370 0.7312; 0.7450 0.9845 0.2468; 0.7504 0.4961 0.2460; 0.7481 0.5089 0.7438; 0.7640 0.7620 0.5135", "O": "0.1586 0.1328 0.1351; 0.1055 0.1497 0.3816; 0.1602 0.1277 0.6322; 0.0821 0.0770 0.8845; 0.0930 0.3668 0.1034; 0.1668 0.4185 0.3554; 0.0884 0.3680 0.6053; 0.1509 0.3438 0.8579; 0.1652 0.6297 0.1580; 0.0766 0.6578 0.4026; 0.1465 0.6241 0.6351; 0.1050 0.6085 0.8881; 0.0802 0.8700 0.0879; 0.1462 0.8878 0.3566; 0.1017 0.8713 0.6070; 0.1710 0.8382 0.8415; 0.4062 0.1539 0.1313; 0.3574 0.1197 0.3920; 0.4131 0.1001 0.6425; 0.3393 0.1260 0.8856; 0.3317 0.4268 0.1408; 0.4066 0.3609 0.3928; 0.3422 0.3548 0.6374; 0.4052 0.3736 0.8955; 0.4188 0.6684 0.0897; 0.3302 0.6204 0.3389; 0.3886 0.6154 0.5990; 0.3525 0.6213 0.8573; 0.3328 0.9055 0.1060; 0.3938 0.8649 0.3686; 0.3500 0.8610 0.6168; 0.4119 0.8766 0.8664; 0.6580 0.1254 0.1287; 0.6096 0.1071 0.3783; 0.6538 0.1472 0.6274; 0.5926 0.1454 0.8808; 0.5897 0.3795 0.1378; 0.6555 0.3600 0.3832; 0.5864 0.3941 0.6582; 0.6605 0.4027 0.8974; 0.6583 0.6209 0.1147; 0.5859 0.5948 0.3546; 0.6413 0.6296 0.6106; 0.6031 0.6457 0.8664; 0.5893 0.8815 0.1338; 0.6439 0.8528 0.3802; 0.6074 0.8846 0.6346; 0.6626 0.9069 0.8929; 0.9164 0.0770 0.0981; 0.8576 0.1198 0.3496; 0.9081 0.1374 0.6051; 0.8444 0.1401 0.8523; 0.8459 0.3455 0.1162; 0.9118 0.3702 0.3573; 0.8310 0.3953 0.5957; 0.9017 0.3806 0.8434; 0.9137 0.5922 0.1387; 0.8376 0.6214 0.3782; 0.8975 0.6332 0.6267; 0.8542 0.6329 0.8757; 0.8312 0.8291 0.1530; 0.8991 0.8759 0.3841; 0.8586 0.8845 0.6433; 0.9163 0.8791 0.9044"}}, "notes_on_the_results": {"doubts": ["In every method the tetragonal cell has distorted with the cell's own period, and only 47 to 53% of the Hf and Zr that could have eight bonds keep them. That can halve its permittivity.", "In every method the monoclinic cell lies 26 to 29% of the way from the pure phase to the tetragonal phase, so its permittivity can be far from an undistorted one's."]}, "run_times": ["one phase's search with PET-MAD, and its r²SCAN+rVV10 relaxations in our DFT code, 3 runs (96 atoms): 593 to 823 s each on 4 vCPUs (AMD EPYC).", "one phase's search with PET-MAD, and its r²SCAN+rVV10 relaxations in our DFT code, 3 runs (96 atoms): 344 to 672 s each on 8 vCPUs (AMD EPYC).", "one phase's r²SCAN+rVV10 relaxations in our DFT code as a clamped film, with starts and steps from PET-MAD, 3 runs (96 atoms): 111 to 403 s each on 8 vCPUs (AMD EPYC).", "r²SCAN+rVV10 relaxations and responses to fields and strains, for 2 phases, in our DFT code (96 atoms): 4,392 s on 16 vCPUs (AMD EPYC 9755).", "the phases relaxed again in r²SCAN, in our DFT code, with steps from PET-MAD (96 atoms): 212 s on 8 vCPUs (Intel Xeon).", "r²SCAN relaxations and responses to fields and strains, for 2 phases, in our DFT code (96 atoms): 1,076 s on 16 vCPUs (Intel Xeon).", "the phases relaxed again in PBEsol, in our DFT code, with steps from PET-MAD (96 atoms): 229 s on 8 vCPUs (Intel Xeon).", "PBEsol relaxations and responses to fields and strains, for 2 phases, in our DFT code (96 atoms): 1,046 s on 16 vCPUs (Intel Xeon).", "the phases relaxed again in LDA, in our DFT code, with steps from PET-MAD (96 atoms): 189 s on 8 vCPUs (Intel Xeon).", "LDA relaxations and responses to fields and strains, for 2 phases, in our DFT code (96 atoms): 852 s on 16 vCPUs (Intel Xeon 6975P-C).", "HSE06 single points in our DFT code, with a search for lower electronic states (96 atoms): 1,092 s on 16 vCPUs (Intel Xeon)."]}